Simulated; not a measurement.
{"formula": "SrMn(BO3)2", "space_group": "R-3", "property": "effective masses", "method": {"name": "r²SCAN+U without spin–orbit coupling or phonons, as the bare bands' conductivity masses, averaged over each edge's carriers at 300 K", "program": "The DFT code and BoltzTraP2 26.3.1"}, "notes": ["A carrier's mass is the harmonic mean over directions.", "The distance to the next band is the least at one k-point, among the states within 0.1 eV of the edge.", "The moments are held in their order, which a real crystal may have lost at 300 K. Another order, even of nearly the same energy, can halve or double a heavy mass.", "Values are capped at 50 mₑ. A heavier mass is only rough, and the interpolation's noise can make it far too light.", "These masses can depend strongly on the U, and with the same U two codes differed by a quarter in one of our tests. Real carriers in such a crystal may hop as small polarons, which are left out.", "The remaining notes are on the crystal's structure and ground state.", "In our tests on oxides, the gap in r²SCAN with a U missed measured ones by 0.5 eV on average, and was about as often too wide as too narrow.", "r²SCAN+U can choose the wrong magnetic order, or give one to a crystal that really has none."], "caution": "Some of these results are doubtful; see the notes after them.", "values": {"electron_mass_mₑ": 5.9, "electron_masses_by_direction_mₑ": {"in the ab plane": 3.9, "along c": "over 50"}, "electron_density_of_states_mass_mₑ": 12, "effective_density_of_conduction_states_at_300_K_per_cm3": 1e+21, "distance_to_the_next_conduction_band_of_its_spin_eV": 0.18, "hole_mass_mₑ": 5.4, "hole_masses_by_direction_mₑ": {"in the ab plane": 3.7, "along c": "over 50"}, "hole_density_of_states_mass_mₑ": 13, "effective_density_of_valence_states_at_300_K_per_cm3": 1.2e+21, "distance_to_the_next_valence_band_of_its_spin_eV": 0.02}, "structure": {"cell": {"a": 4.793, "c": 16.392}, "sites": [["Sr", "3a", 0, 0, 0], ["Mn", "3b", 0, 0, 0.5], ["B", "6c", 0, 0, 0.229], ["O", "18f", 0.0221, 0.4146, 0.901]], "relaxed_in": "r²SCAN+U (U = 1.7 eV on Mn)", "starting_structure": "a calculated one from the Open Quantum Materials Database"}, "ground_state": {"method": "r²SCAN+U", "program": "dft", "energy_above_hull_meV_per_atom": 18, "magnetic_order": "antiferromagnetic", "kind_of_order_is_decided_in_this_method": false}, "notes_on_the_results": {"notes": ["Electrons: 3.91 mₑ in the ab plane and 1800 along c, with a harmonic mean of 5.86. Their density-of-states mass, with all bands and valleys, is 11.9 mₑ. At the edge's own wavevector, the next band of its spin lies 0.49 eV higher. Among the states within 0.1 eV of the edge, that vertical distance falls to about 0.18 eV.", "Holes: 3.69 mₑ in the ab plane and 64 along c, with a harmonic mean of 5.38. Their density-of-states mass, with all bands and valleys, is 13.3 mₑ. At the edge's own wavevector, the next band of its spin lies 0.19 eV lower. Among the states within 0.1 eV of the edge, that vertical distance falls to about 0.02 eV.", "The magnetic cell is twice as large as the crystal's primitive cell. That folds the bands, so the next band can be the same one, brought from another wavevector.", "The remaining notes are on the crystal's structure and ground state.", "The magnetic order is undecided, since the lowest states are too close to rank with confidence.", "The gap depends on the order: in r²SCAN+U and on the same k-points, another state, with a net moment of 3.0 μB per formula unit, has a gap that is 0.13 eV narrower."], "on_the_method": {"known_error": "We have no test on magnets or on bands as narrow as its electrons' and holes', whose masses depend strongly on the functional and the U, and whose real carriers often hop as small polarons."}}, "run_times": {"this_property": ["r²SCAN+U single point with band energies, 6 runs (20 atoms, 256 k-points, spin-polarised): from 9 s (bands at 1 k-point) to 55 s (bands at 320 k-points) on 16 vCPUs (AMD EPYC), summing to 2.8 min.", "BoltzTraP2, band interpolation and Boltzmann transport (20 atoms, 16 bands, 390 irreducible k-points): 11 s on 4 vCPUs (AMD EPYC).", "Together these used 46 vCPU-minutes."]}}